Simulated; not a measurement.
{"formula": "EuHo2S4", "space_group": "Pnma", "property": "orbital make-up of the electronic states", "method": {"name": "r²SCAN, with Löwdin's projections of the states", "program": "our DFT code", "known_error": "In our tests on 61 crystals, our DFT code and VASP agreed within 0.05 eV on a centre and 1 point on a share nine times in ten, but another choice of orbitals often changes a share by 10 to 60% of itself, and typically moves a centre by 0.1 eV, or by 0.3 for an early metal's d and 0.7 for a metal's p."}, "notes": ["Our DFT code projects the states on free atoms' orbitals, made orthogonal by Löwdin's method, and our own script averages over energy, so counts and shares are approximate.", "A shell's centre is the mean energy of the middle 80% of its filled states, over all its element's atoms, and its marks are the means around their 10% and 90% points. Its count includes its share of the bonds, so a formally empty shell has one too.", "The shares of the highest filled and the lowest empty state are means over any states that are degenerate with them. Those within 0.3 eV can differ, since a flatter band nearby can outweigh that state.", "The rest of the states lies in shells that aren't named, such as most elements' outer s, or in no orbital, as between the atoms. Most metals' empty p shells aren't projected on, so their neighbours' counts and shares take in part of that weight.", "The d shells of Eu and Ho are wide enough to take in part of the neighbours' states, so their weight in the filled states can be too high.", "These states are calculated without spin–orbit coupling, which would split Eu 4f.", "The remaining notes are on the crystal's structure and ground state.", "Ho is calculated as trivalent, with its 4f electrons held in the core, so their moment and levels are left out. Its PAW file is pslibrary's, regenerated with an added f projector that was set by agreement with VASP.", "r²SCAN can make the volume of a compound of divalent Eu 5% too small.", "r²SCAN puts europium's filled 4f states too high, so the real gap may be much wider than r²SCAN's.", "r²SCAN can choose the wrong magnetic order, or give one to a crystal that really has none."], "caution": "The crystal's structure or ground state is in some doubt; see the notes after the results.", "values": {"filled_shells": {"Eu 5d": {"electrons_per_atom": 1.3, "centre_eV": null, "lower_mark_eV": null, "upper_mark_eV": -2.8}, "Eu 4f": {"electrons_per_atom": 6.9, "centre_eV": -0.07, "lower_mark_eV": -0.1, "upper_mark_eV": 0.0}, "Ho 5d": {"electrons_per_atom": 1.8, "centre_eV": null, "lower_mark_eV": null, "upper_mark_eV": -3.0}, "S 3p": {"electrons_per_atom": 4.7, "centre_eV": -3.81, "lower_mark_eV": -5.1, "upper_mark_eV": -2.6}}, "shares_within_0.3_eV_of_the_valence_band_top_percent": {"Eu 4f": 98, "Ho 5d": 1, "S 3p": 1, "Eu 5d": 1}, "shares_within_0.3_eV_of_the_conduction_band_bottom_percent": {"Ho 5d": 44, "Eu 5d": 26, "Eu 4f": 17, "S 3p": 6, "the rest": 7}, "shares_of_the_highest_filled_state_percent": {"Eu 4f": 98, "S 3p": 1}, "shares_of_the_lowest_empty_state_percent": {"Ho 5d": 35, "Eu 4f": 33, "Eu 5d": 21, "S 3p": 4, "the rest": 6}}, "structure": {"cell": {"a": 11.872, "b": 3.946, "c": 14.192}, "sites": [["Eu", "4c", 0.2425, 0.25, 0.1622], ["Ho", "4c", 0.0673, 0.25, 0.3893], ["Ho", "4c", 0.0821, 0.25, 0.8999], ["S", "4c", 0.0877, 0.25, 0.5789], ["S", "4c", 0.2929, 0.25, 0.823], ["S", "4c", 0.3686, 0.25, 0.5287], ["S", "4c", 0.4764, 0.25, 0.2843]], "relaxed_in": "r²SCAN", "starting_structure": "a calculated one from the Materials Project"}, "ground_state": {"method": "r²SCAN", "program": "our DFT code", "energy_above_hull_meV_per_atom": 0, "magnetic_order_without_the_4f_moments_of_Ho": "antiferromagnetic", "kind_of_order_is_decided_in_this_method": false}, "notes_on_the_results": {"notes": ["Part of Eu 5d lies far down, among the s bands, which pull its lower mark down to −13.5 eV, and can pull its centre too, which comes out at −5.67 eV, so neither is given as a value.", "Part of Ho 5d lies far down, among the s bands, which pull its lower mark down to −13.4 eV, and can pull its centre too, which comes out at −5.18 eV, so neither is given as a value.", "Energies are from the valence-band top, and states are counted down to −12 eV, or −17 for Eu 5d, Ho 5d and S 3p. A shell may have gaps between its marks, so its centre is a mean and needn't be a level. Weight in a distant band can pull a mark far out, and the centre too.", "The remaining notes are on the crystal's structure and ground state.", "The magnetic order is undecided, since the lowest states are too close to rank with confidence."]}, "run_times": {"this_property": ["Our DFT code, r²SCAN single point with density of states (28 atoms, 72 k-points, 280-point k-mesh for the density of states, spin-polarised): 6.7 min on 16 vCPUs (AMD EPYC)."]}}